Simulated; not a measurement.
{"fragment": "SiCl", "formula": "SiCl", "face": "Mo₃Si(110)", "about": "Part of a network of reactions for the thermal atomic layer deposition of Mo3Si on itself. The slab was cut from the crystal at rev-vdW-DF2's lattice (a = 4.891 Å), and is 6.7 Å thick, with its lowest 44% of atoms held and Si outermost. In rev-vdW-DF2 it had the lowest surface energy of 15 endings of 5 low-index faces that aren't polar, each in its smallest cell, at chemical potentials midway between those of the film's equilibria with its two neighbouring solids. In rev-vdW-DF2's tests of this slab with Cl, CO and an adatom, a finer k-mesh than the energies' moved an energy of adsorption by up to 0.008 eV (0.5%), a wider cell (where the site was the same) by 0.005 eV (0.3%), and more held layers by 0.05 eV (3.1%), where the percentages are of those energies' mean size.", "method": "Plane-wave PAW DFT. rev-vdW-DF2 made the structures and vibrations, from starts that learned potentials proposed, and r²SCAN+rVV10, optB88-vdW and RPBE are single points on those structures. optB88-vdW is close kin to rev-vdW-DF2, so their agreement shows little, and RPBE has no dispersion, so it binds large fragments too weakly. A star marks what is adsorbed. Each fragment is alone in its cell on a clean face, where a film that grows is crowded and rough. Energies are electronic, with no zero-point energy unless they say so. The slab is Mo48Si24, with its lowest 32 atoms held, in a cell of 1.35 nm² by 22.5 Å, with a dipole correction. Its k-mesh is 2×2 shifted for structures and 3×3 shifted for energies, which are extrapolated from a Gaussian smearing of 0.2 eV. Each energy had a search for lower electronic states. rev-vdW-DF2's also tested for a magnet, and the other methods have spin only where it found one. Free molecules and solids were relaxed in rev-vdW-DF2 too, in cells and meshes of their own, and each method has one cutoff for them and the slab. Atoms count as bonded within 1.22 times the sum of their covalent radii plus 0.1 Å, and hollows of different stacking aren't told apart. Wavenumbers are with the slab held still, so by the reduced mass the stretch of a bond to one of its atoms is too low, by up to about half where that atom is much the lighter.", "search": "The learned potential PET-MAD relaxed 40 starts, which were made by docking it at random sites. It then tried 16 changes to the lowest. Another learned potential relaxed 48 more starts. DFT relaxed 2 of the proposed structures.", "known_errors": ["Against 9 binding energies of H, O and small molecules on Ru, Rh and Ir, derived from measurements, the mean absolute error was 0.33 eV (29% of the mean size) in rev-vdW-DF2, 0.49 (43%) in r²SCAN+rVV10, 0.33 (29%) in optB88-vdW and 0.29 (25%) in RPBE. In rev-vdW-DF2, all of them were too strong. RPBE's error is mostly that of NH₃ and two alkanes, which it binds too weakly or not at all. In rev-vdW-DF2, 7 differences between them of over 0.2 eV (0.61 on average) were 25% off, and 100% had the right sign. So rev-vdW-DF2 missed our pass mark (0.2 eV and 25%, with differences under 50% off and 85% right in sign). Trends between faces are barely tested. No measured case had a halogen, a precursor or a large ligand, or was on Mo or a compound.", "A random 75 early fragments were searched again, about three times as hard and from another seed. In rev-vdW-DF2 that found a state over 0.1 eV lower (3% of a mean formation energy) in 6 of them, by at most 0.8 eV. The larger ones among them had had about 50 to 65 starts on PET-MAD, where later ones have 112."], "first_starts_that_became_something_else_on_PET-MAD": {"Cl* + Si*": 2}, "formation_energy_eV": {"reaction": "SiH4(g) + HCl(g) → SiCl* + 2.5 H2(g)", "rev-vdW-DF2": -1.5, "r²SCAN+rVV10": -1.52, "optB88-vdW": -1.42, "RPBE": -1.09, "range": "0.43 eV, 31% of their mean size (0.10 eV without RPBE)", "signs": "agree"}, "in_rev-vdW-DF2": {"bonded": "Si to 2 Mo and 2 Si", "bonds_to_the_slab_Å": {"Si1–Si(s)": [2.49, 2.49], "Si1–Mo(s)": [2.49, 2.5]}, "own_bonds_Å": {"Si1–Cl2": 2.07}, "bader_charge_e": -0.21, "bader_charges_e": {"Si1": 0.52, "Cl2": -0.73}, "work_function_eV": {"clean": 4.7, "with_it": 4.92}, "d_band_centre_of_the_bonded_atoms_when_clean_eV": -0.28, "largest_move_of_a_slab_atom_Å": 0.11, "wavenumbers_cm-1": "55 60 196 201 211 566", "poses_and_their_eV_above_it_on_the_structures_mesh": [["Si to 2 Mo and 2 Si", 0.0], ["Si to 3 Mo and 3 Si", 0.21]], "structure_Å": "Si1 0.00 0.00 1.35; Cl2 0.00 0.00 3.41; Mo(s) -1.61 -0.15 -0.56; Mo(s) 1.61 0.15 -0.56; Si(s) 0.05 -2.11 0.02; Si(s) -0.05 2.10 0.02"}, "run_times": ["a search for a fragment's poses with the learned potential PET-MAD (74 atoms): 114 s on 16 vCPUs (AMD EPYC).", "relaxations with a learned potential, and not DFT (74 atoms): 6 s on one shared H100.", "rev-vdW-DF2 relaxation of a slab, 3 runs (72 to 74 atoms): 31 to 101 s each on 16 vCPUs (AMD EPYC).", "rev-vdW-DF2 single point on a slab, with a search for lower electronic states, 3 runs (72 to 74 atoms): 19 to 279 s each on 16 vCPUs (AMD EPYC).", "r²SCAN+rVV10 single point on a slab, with a search for lower electronic states, 2 runs (72 to 74 atoms): 95 to 165 s each on 16 vCPUs (AMD EPYC).", "optB88-vdW single point on a slab, with a search for lower electronic states, 2 runs (72 to 74 atoms): 30 to 73 s each on 16 vCPUs (AMD EPYC).", "RPBE single point on a slab, with a search for lower electronic states, 2 runs (72 to 74 atoms): 39 to 50 s each on 16 vCPUs (AMD EPYC).", "rev-vdW-DF2 force constants of an adsorbate by finite differences in the DFT code (74 atoms): 235 s on 16 vCPUs (AMD EPYC)."]}